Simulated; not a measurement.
{"title": "Nb dissolved in Hf", "series": ["Guests in Hf, on the host's site", "Nb in elemental metals, on the host's site"], "method": "Plane-wave PAW DFT in our DFT code, in a neutral periodic cell of the ideal crystal, of fixed size, at 0 K, with no zero-point energy or spin–orbit coupling. The learned potential PET-MAD-S 1.6 proposed starting structures, and gives none of the values. r²SCAN relaxed them with quicker settings: a 2×2×2 k-mesh, a smearing of 0.2 eV, coarser grids, larger cores for a host's late metals, and plane waves that fade out around 390 eV. r²SCAN's energies are single points at those structures, on a 5×5×5 mesh (interpolated from a coarser one) with that cutoff at 390 eV and a search for lower electronic and magnetic states, and are extrapolated from a smearing of 0.1 eV to none. PBEsol, RPBE and optB86b-vdW gave single points on the coarse mesh, with spin only where r²SCAN has moments and with those structures stretched to each one's own lattice, and take r²SCAN's correction for the mesh.", "definitions": "A solution energy is that of putting one guest atom in the crystal, and is positive where that costs energy. The guest comes from body-centred cubic Nb. A removed host atom joins the host. A relaxation volume is by how much the defect would swell the crystal at a fixed shape (which the bulk modulus also assumes), from the cell's pressure. The strain energy is roughly what that swelling would take off the solution energy, and hasn't been taken off. A route's highest saddle includes the making of any vacancy, and so is its activation energy in equilibrium, along its easiest direction. Routes and sites that aren't listed aren't compared, and may be lower.", "known_errors": "These solution energies haven't been checked against measurements. In metals, solutes' activation energies by vacancies were on average 6% off the measured ones, and their differences 74%. That misses our mark for the differences. In tests, a final mesh 1.6 times as dense moved 9 solution energies by 0.03 eV on average (0.9% of their size, and 0.06 eV at most). Cells of twice the size moved 15 solution energies by 0.05 eV on average (1.4% of their size, and 0.19 eV at most). VASP in our DFT code's place moved 9 solution energies by 0.01 eV on average (0.3% of their size, and 0.03 eV at most).", "host": {"name": "Hf", "structure": "hexagonal close-packed", "space_group": "P6_3/mmc (194)", "r²SCAN lattice constants, Å": [3.199, 3.199, 5.047], "r²SCAN bulk modulus, GPa": 110, "supercell": "96 sites, at least 12.79 Å from their images"}, "sites": {"on the Hf site": {"solution energy, eV": {"r²SCAN": 0.59, "PBEsol": 0.59, "RPBE": 0.56, "optB86b-vdW": 0.57}, "agreement": "r²SCAN, PBEsol, RPBE and optB86b-vdW put it from 0.56 to 0.59 eV, a spread of 5% of r²SCAN's value.", "in r²SCAN": {"guest's nearest atoms' distances, Å": {"Hf": [3.1, 3.1, 3.1, 3.1, 3.1, 3.1, 3.16, 3.17, 3.17, 3.18, 3.18, 3.18]}, "guest's moment, μB": 0.0, "relaxation volume, Å³": -4.1, "those distances in the perfect crystal, Å": {"Hf": [3.13, 3.13, 3.13, 3.13, 3.13, 3.13, 3.2, 3.2, 3.2, 3.2, 3.2, 3.2]}, "guest's distance from the site, Å": 0.01, "largest move of a host atom, Å": 0.04, "strain energy of the fixed cell, eV": 0.0, "atoms around the guest (x y z from it, Å)": "Hf -1.58 -0.90 -2.51; Hf 1.57 -0.91 -2.51; Hf 1.57 -0.90 2.52; Hf 0.00 1.82 -2.51; Hf -1.58 -0.90 2.51; Hf 0.00 1.82 2.51; Hf 1.57 -2.75 0.00; Hf 3.17 0.02 0.00; Hf -1.59 -2.75 0.00; Hf 1.59 2.76 0.00; Hf -3.18 0.02 0.00; Hf -1.60 2.75 0.00"}}}, "compared": {"each route's highest saddle over the guest on its lowest site, eV": {"by vacancies": {"r²SCAN": 3.23, "PBEsol": 3.01, "RPBE": 2.91, "optB86b-vdW": 2.97}}}, "run_times": ["r²SCAN relaxation of the perfect supercell, in our DFT code (96 atoms): 105 s on 16 vCPUs (AMD EPYC).", "r²SCAN single points at the full cutoff, on the fine mesh with a search for lower electronic states, and on the coarse mesh, in our DFT code (96 atoms): 1,167 s on 32 vCPUs (AMD EPYC).", "single points in PBEsol, RPBE, optB86b-vdW, in our DFT code (96 atoms): 333 s on 8 vCPUs (AMD EPYC).", "relaxations of a reference crystal or molecule in each functional, in our DFT code, 4 runs (1 to 2 atoms): 5 to 14 s each on 8 vCPUs (AMD EPYC).", "a search for single sites' forms with the learned potential PET-MAD-S 1.6, which only proposes structures (96 atoms): 41 s on 4 vCPUs (Intel Xeon).", "r²SCAN relaxations of one site, in our DFT code (96 atoms): 444 s on 8 vCPUs (AMD EPYC 9755).", "r²SCAN single points at the full cutoff, on the fine mesh with a search for lower electronic states, and on the coarse mesh, in our DFT code (96 atoms): 58 s on one H100.", "single points in PBEsol, RPBE, optB86b-vdW, in our DFT code (96 atoms): 14 s on one H100."]}